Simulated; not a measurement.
{"property": "capture of carriers at a defect's level", "host": "Hf₀.₅Zr₀.₅O₂ in hafnia's polar orthorhombic form, with Hf and Zr in alternate (001) planes", "formula": "HfZrO4", "space_group": "Pc", "defect": "La on a site of Zr next to an interstitial H", "symbol": "La_Zr–H_i", "level": "(0/-1)", "series": ["Capture at the levels of La_Zr–H_i in Hf₀.₅Zr₀.₅O₂ in hafnia's polar orthorhombic form, with Hf and Zr in alternate (001) planes", "Capture at the (0/-1) level of La_Zr in Hf₀.₅Zr₀.₅O₂ in hafnia's polar orthorhombic form, with Hf and Zr in alternate (001) planes, alone and with a neighbouring defect", "Capture at the (0/-1) level of H_i in Hf₀.₅Zr₀.₅O₂ in hafnia's polar orthorhombic form, with Hf and Zr in alternate (001) planes, alone and with a neighbouring defect"], "method": "Every value is calculated by DFT, and not measured, in our plane-wave PAW DFT code. Each is under its method's name: the screened hybrid HSE06; DD-r²SCAN, which is r²SCAN with a share of 1/ε∞ = 0.205 of unscreened exact exchange; the middle-range hybrid HISS; or plain r²SCAN, whose gap is too narrow. The cell has 144 sites, on r²SCAN's lattice, with one mean-value k-point and smooth cutoffs centred on 510 eV (HSE06 and HISS) and 540 eV (DD-r²SCAN and r²SCAN). Each charge's start came from a search of many sites, shapes and spins in r²SCAN and HSE06, on an earlier build. HSE06 relaxed those starts. To find two states that a downhill path joins, one charge's structure is then given the other charge and relaxed. Each method relaxed both states at those spins, and followed each along the line through the minima, with closed shells kept unpolarised. Lower electronic states were searched for at both minima's structures, and not at the other points. The points take a looser SCF tolerance than the default, which moved a test's energy by under 0.2 meV. Where the carrier leaves its orbital on the defect, the difference of the two curves is extended as a straight line. Levels have Kumagai and Oba's correction (Phys. Rev. B 89, 195205), and count from that method's own band edges. The ions beyond the cell are added, as a second vibration that a point charge displaces, to the relaxation energies, Huang–Rhys factors, light, barriers and cross-sections. Cross-sections follow Alkauskas, Yan and Van de Walle (Phys. Rev. B 90, 075202), on each method's anharmonic curves. All take HSE06's electron–phonon coupling with the bands within 26 meV of the edge, uncorrected for the cell's charge, and a point charge's Sommerfeld factor at HSE06's harmonic mean mass. That analysis is by our own code. There is no spin–orbit coupling, dispersion term, vibrational entropy or narrowing of the gap by vibrations.", "lab_check": {"result": "This kind missed most of the marks that were set before it was compared with measurements. Only its levels passed. The figures are HSE06's, mostly for Si, Ge and GaN, and no gate oxide or silicon nitride was checked.", "levels": "Passed in HSE06 and DD-r²SCAN, and missed in the other two. 55 of 57 were found, and missed by 0.13 eV on average (10% of the gap), and by up to 0.67. DD-r²SCAN's missed by 0.13, HISS's by 0.18 and r²SCAN's by 0.28. Differences within a host missed by 0.14 eV, which is 90% of their mean size, though those over 0.2 eV had the right sign in 93% of pairs. The only three in oxides (Ga₂O₃ and ZnO) were all about 0.4 eV too shallow (34 to 71% of their depth). HSE06's gaps of GaN and AlN are 8% too narrow, and the other hybrids' 5 to 16% too wide. Oxides' gaps may be further off.", "relaxation_energies": "Missed. 20 were too large by 0.17 eV on average (53% of the measured mean), as an offset and not a factor, and the other hybrids' were larger still. In GaN about 0.07 eV of that comes from how the measured ones are defined. Changes within a host were good to 28%, and those over 0.1 eV had the right sign in 96% of pairs. Ten phonon energies were 37% too low, largely as they leave out the ions beyond the cell.", "light": "Missed. All 16 energies were too low, by 0.45 eV on average (17%; DD-r²SCAN's missed by 12% and HISS's by 11%) and by up to 1.3 in ZnO, though changes over 0.2 eV within a host all had the right sign. Ten widths in GaN were within 11% on average, but their order was unreliable.", "cross_sections": "Missed badly. 30 of 44 got a value. The 16 that release under three times their relaxation energy were off by a median factor of 10, and by up to 10⁵. The other 14 were off by a median factor of about 6,000, and by up to 10¹⁰ or more, nearly all too low, as were all 7 at attractive centres.", "barriers": "Missed. The cross-sections' own had a value for only 11, which missed by 0.02 eV on average, or as much as their size. Of the 16 classical barriers on the curves, 8 were under 0.1 eV, and the rest were 0.12 to 2.3 eV. So a high barrier or a small cross-section here doesn't show that the real capture is slow."}, "known_error": "A random sample, of 69 levels of 25 defects, was repeated in HSE06 in a cell about twice as large, at one k-point. In gaps over 2 eV the levels moved by 0.3% of the gap on average, the relaxation energies by 1.5% of their mean and the barriers by 5% of theirs. In narrower gaps those were 1.3%, 7% and 27%, the last mostly in a few cases. Cross-sections typically moved under twofold, but at worst by over 10⁵ (in Ge). By the later, fuller set of those repeats, about one in nine distances between the minima, and one in seven Huang–Rhys factors, moved by 10% or more. Searching 26 crossings in all coordinates changed their barriers by about 20% of their mean, and lowered 5 by over 0.1 eV. In a small cell, VASP's HSE06 repeated 172 sums of the two relaxation energies to 0.3% of their mean in the wider gaps, and to 0.5% in the narrower. In one more it ended in another electronic state, and was 55% higher. A barrier that rests on an extended curve is rough. Searching 61 defects again, with three times the random moves, found a lower state at 7 of their 183 stable charges (4%).", "definitions": "Q is the mass-weighted distance along the straight line from the higher charge's minimum (x = 0) to the lower's (x = 1). A charge's relaxation energy is its energy at the other's structure above its own minimum. Its phonon energy is from the cell's curvature along Q about that minimum, and its Huang–Rhys factor counts the phonons in its relaxation. A barrier on the curves is the least classical energy at which the two states meet, with the carrier at its band's edge. Tunnelling or a crossing off the line can make a real activation energy far lower, and a repulsive centre's field adds to it. Marcus's is (released − λ)²/4λ, for the mean relaxation energy λ, where the two are within twofold. A capture is inverted if it releases more than the final charge's relaxation energy. Light's energies are vertical ones, between the level and that band's edge. They're given where they lie in the gap and both charges keep the carrier on the defect, and don't show that it glows. A width is at half height, for a Gaussian. It takes one vibration along the line for all those in the cell, and so is narrower than they would give wherever soft and stiff ones both take part. A cross-section is for direct capture by many phonons alone, into one final structure, and is the coefficient over √(3kT/m), with the density-of-states mass. It leaves out capture through excited or hydrogen-like states, other vibrations, Auger capture and light, so a real one can be far larger. The carrier is taken to be in its band, though many oxides trap holes by themselves. A host's atom between the sites, with an empty site beside it, has sometimes just swung aside by about 1 Å, with its bonds whole. A small v is a vacancy.", "notes_with_values_in_HSE06_unless_they_name_another_method": ["In this host HSE06 traps a hole with no defect, about 0.35 eV from its band's edge. So a defect binds one only by as much as its level is deeper than that.", "Some of these results are doubtful; see the notes after them."], "band_gap_eV": {"HSE06": 5.62, "DD-r²SCAN": 6.33, "HISS": 6.49, "r²SCAN": 4.47}, "level_above_valence_band_eV": {"HSE06": 5.39, "DD-r²SCAN": 5.8, "HISS": 6.09, "r²SCAN": 4.54}, "distance_between_the_minima_u½Å": {"HSE06": 1.96, "DD-r²SCAN": 1.91, "HISS": 1.71, "r²SCAN": 1.52}, "longest_move_of_an_atom_Å": {"HSE06": 0.19, "DD-r²SCAN": 0.18, "HISS": 0.14, "r²SCAN": 0.14}, "part_of_each_relaxation_energy_from_ions_beyond_the_cell_eV": 0.29, "states": [{"charge": 0, "net_spin_μB": 0, "structure_in_HSE06": "One H lies between the sites, with 1 O at 0.97 Å. One La lies on a 7-fold site of Zr, with 8 O at 2.21 to 2.93 Å and 1 H at 2.90 Å. Those two atoms are 2.90 Å apart.", "relaxation_energy_eV": {"HSE06": 0.99, "DD-r²SCAN": 1.03, "HISS": 1.04, "r²SCAN": 0.71}, "phonon_energy_meV": {"HSE06": 39, "DD-r²SCAN": 42, "HISS": 47, "r²SCAN": 39}, "Huang_Rhys_factor": {"HSE06": 21.0, "DD-r²SCAN": 21.0, "HISS": 19.0, "r²SCAN": 14.0}}, {"charge": -1, "net_spin_μB": 1, "structure_in_HSE06": "One H lies between the sites, with 1 O at 0.97 Å. One La lies on a 7-fold site of Zr, with 8 O at 2.21 to 2.93 Å and 1 H at 2.93 Å. Those two atoms are 2.93 Å apart.", "relaxation_is_a_rough_one_from_an_extended_curve_in": "HSE06, DD-r²SCAN, HISS and r²SCAN", "relaxation_energy_eV": {"HSE06": 0.8, "DD-r²SCAN": 0.87, "HISS": 0.88, "r²SCAN": 0.55}, "phonon_energy_meV": {"HSE06": 35, "DD-r²SCAN": 37, "HISS": 44, "r²SCAN": 25}, "Huang_Rhys_factor": {"HSE06": 18.0, "DD-r²SCAN": 19.0, "HISS": 17.0, "r²SCAN": 14.0}}], "electron_capture": {"reaction": "La_Zr–H_i(0) + e⁻ → La_Zr–H_i(-1)", "centre": "neutral", "energy_released_eV": {"HSE06": 0.23, "DD-r²SCAN": 0.53, "HISS": 0.41, "r²SCAN": -0.08}, "barrier_rests_on_an_extended_curve_in": "HSE06, DD-r²SCAN and r²SCAN", "barrier_on_the_curves_eV": {"DD-r²SCAN": 0.04, "HISS": 0.08}, "Marcus's_barrier_eV": {"HSE06": 0.13, "DD-r²SCAN": 0.05, "HISS": 0.08, "r²SCAN": 0.2}, "absorbed_light_that_frees_the_carrier_eV": {"HSE06": 1.22, "DD-r²SCAN": 1.55, "HISS": 1.45, "r²SCAN": 0.63}, "direct_multiphonon_cross_section_at_300_K_cm²": {"HSE06": 5.8e-16, "DD-r²SCAN": 9.1e-15, "HISS": 1.9e-15, "r²SCAN": 1.5e-17}, "its_range_among_the_hybrids_in_decades": 1.2, "in_HSE06": {"coupling_eV_per_u½Å": 0.055, "coupling_taken_at": "La_Zr–H_i(-1)", "Sommerfeld_factor_at_300_K": 1.0, "coefficient_at_300_K_cm³_per_s": 5e-09, "cross_section_cm²": {"150 K": 2.4e-16, "450 K": 1e-15}, "its_activation_energy_near_300_K_eV": 0.04}}, "hole_capture": {"reaction": "La_Zr–H_i(-1) + h⁺ → La_Zr–H_i(0)", "centre": "attractive", "energy_released_eV": {"HSE06": 5.39, "DD-r²SCAN": 5.8, "HISS": 6.09, "r²SCAN": 4.54}, "barrier_rests_on_an_extended_curve_in": "r²SCAN", "barrier_on_the_curves_eV": {"HSE06": "over 2.5", "DD-r²SCAN": "over 2.5", "HISS": "over 2.5", "r²SCAN": "over 2.5"}, "Marcus's_barrier_eV": {"HSE06": "over 2.5", "DD-r²SCAN": "over 2.5", "HISS": "over 2.5", "r²SCAN": "over 2.5"}, "emitted_light_eV": {"HSE06": 4.4, "DD-r²SCAN": 4.78, "HISS": 5.05, "r²SCAN": 3.84}, "its_width_at_0_K_eV": {"HSE06": 0.55, "DD-r²SCAN": 0.56, "HISS": 0.57, "r²SCAN": 0.53}, "doubts_on_the_cross_section": "In HSE06 the capture releases over three times its relaxation energy, where one vibration gives far too little, and other routes usually take over. An attractive centre often captures much faster through its hydrogen-like states.", "direct_multiphonon_cross_section_at_300_K_cm²": {"HSE06": "under 1e-24", "DD-r²SCAN": "under 1e-24", "HISS": "under 1e-24", "r²SCAN": "under 1e-24"}, "in_HSE06": {"coupling_eV_per_u½Å": 0.0097, "coupling_taken_at": "La_Zr–H_i(-1)", "Sommerfeld_factor_at_300_K": 9.0}}, "agreement_between_methods": {"the_level_lies": {"in the gap's upper half": "HSE06, DD-r²SCAN and HISS", "outside the gap": "r²SCAN"}, "the_lower_barrier_on_the_curves_is": {"the electron's": "HSE06, DD-r²SCAN, HISS and r²SCAN"}, "the_electron's_capture_is": {"not inverted": "HSE06, DD-r²SCAN, HISS and r²SCAN"}, "the_hole's_capture_is": {"inverted": "HSE06, DD-r²SCAN, HISS and r²SCAN"}, "range_of_λ_among_the_hybrids_as_percent_of_its_mean": 7}, "atoms_in_HSE06": {"orbital_that_takes_the_carrier": "By Löwdin's projections at x = 0.5 and one k-point, which can make like atoms differ, it has 45% on Zr1 (mostly d) and 14% on Zr2 (mostly d), and 28% on the half of the atoms that is furthest from the defect.", "bonds_and_near_distances_that_change_most_Å_from_0_to_-1": ["O13–Hf4 2.278 → 2.130", "Zr1–O11 2.231 → 2.377", "Zr1–O12 2.085 → 2.169", "O12–Hf2 2.286 → 2.222", "O13–Zr1 2.118 → 2.181", "Zr1–O1 2.130 → 2.179"], "columns": "atom | place at x = 0, in Å from the defect's middle | move to x = 1, in Å | moments at x = 0 and 1, in μB | Bader charges likewise", "nearest_atoms": ["H1 | -1.42 0.20 -0.21 | -0.05 0.01 -0.04 | 0.00 0.00 | 0.58 0.58", "La1 | 1.42 -0.20 0.21 | -0.01 0.01 0.00 | 0.00 0.01 | 2.19 2.19", "O1 | -0.72 0.75 -0.57 | -0.01 -0.02 0.00 | 0.00 0.01 | -1.32 -1.33", "O2 | -2.43 -1.19 -1.11 | 0.01 -0.04 -0.01 | 0.00 0.00 | -1.40 -1.40", "O3 | -3.18 1.49 -0.52 | -0.02 -0.09 -0.09 | 0.00 0.03 | -1.37 -1.38", "O4 | 2.17 1.68 -0.67 | 0.00 0.01 0.00 | 0.00 0.00 | -1.36 -1.36", "O5 | 2.79 -1.40 1.55 | 0.00 0.00 -0.01 | 0.00 0.00 | -1.38 -1.38", "O6 | 0.63 0.80 2.23 | 0.00 -0.01 0.01 | 0.00 0.00 | -1.37 -1.37", "Hf1 | -1.04 -0.34 -2.51 | 0.00 0.01 0.01 | 0.00 0.00 | 2.76 2.76", "O7 | 2.99 -1.40 -1.18 | 0.00 0.00 0.01 | 0.00 0.00 | -1.38 -1.38", "Zr1 | -1.43 2.60 0.20 | -0.08 -0.01 0.05 | 0.00 0.46 | 2.73 2.40", "O8 | 0.11 -1.70 -1.21 | 0.01 -0.01 0.00 | 0.00 0.00 | -1.40 -1.40", "O9 | -0.04 -1.67 1.51 | 0.00 0.00 0.00 | 0.00 0.00 | -1.38 -1.38", "O10 | -2.63 -1.24 1.43 | 0.00 0.00 0.00 | 0.00 0.00 | -1.39 -1.40", "Hf2 | 1.61 2.45 2.73 | -0.01 0.01 -0.01 | 0.00 0.00 | 2.77 2.76", "O11 | 0.17 3.41 -1.13 | 0.03 0.05 -0.03 | 0.00 0.01 | -1.39 -1.39", "O12 | 0.01 3.45 1.44 | 0.05 0.00 0.02 | 0.00 0.02 | -1.39 -1.40", "O13 | -2.62 3.83 1.44 | 0.05 0.14 0.11 | 0.00 0.05 | -1.38 -1.42", "Hf3 | -3.66 2.42 2.70 | 0.01 0.02 0.00 | 0.00 0.07 | 2.78 2.73", "Zr2 | -4.03 4.81 0.15 | 0.03 -0.06 0.02 | 0.00 0.13 | 2.74 2.66", "Hf4 | -1.02 4.81 2.73 | 0.02 0.00 0.00 | 0.00 0.03 | 2.78 2.76"]}, "curves_in_HSE06": {"columns": "x | Q in u½Å | the cell's energy in eV above its own minimum, of La_Zr–H_i(0) | of La_Zr–H_i(-1). Brackets mark a point that the curve leaves out, as one charge's electrons are changing their state there or before it, and a dash one that wasn't obtained.", "points": ["-1.87 | -3.67 | 2.612 | (2.740)", "-1.39 | -2.72 | 1.407 | (1.569)", "-0.91 | -1.79 | 0.604 | (0.795)", "-0.44 | -0.87 | 0.141 | (0.357)", "0.00 | 0.00 | 0.000 | (0.222)", "0.25 | 0.49 | 0.044 | (0.214)", "0.50 | 0.98 | 0.178 | 0.122", "0.75 | 1.47 | 0.399 | 0.034", "1.00 | 1.96 | 0.709 | 0.000", "1.52 | 2.98 | 1.636 | 0.166", "1.98 | 3.88 | 2.767 | 0.616", "2.45 | 4.81 | 4.256 | 1.410", "2.94 | 5.77 | 6.138 | 2.609"]}, "host_crystal": {"primitive_cell_Å": ["0.0000 5.0511 0.0000", "-0.0077 0.0000 5.0781", "5.2654 0.0000 -0.0080"], "supercell_matrix": [[-2, 1, -1], [1, -2, -1], [-1, -2, 1]], "nearest_image_Å": 12.5, "means_over_directions_in_r²SCAN": {"optical_permittivity": 4.88, "static_permittivity": 23.6, "mean_longitudinal_optical_phonon_meV": 83}, "masses_of_one_band_and_valley_in_HSE06": {"electron": {"density_of_states": 1.8, "harmonic_mean": 1.8}, "hole": {"density_of_states": 2.5, "harmonic_mean": 1.7}}}, "notes_on_the_results": {"notes_with_values_in_HSE06_unless_they_name_another_method": ["La_Zr–H_i(-1) is never the lowest charge (a negative U), by at least 1.53 eV: 0 and -2 are equal at 3.87 eV from the valence band's edge.", "In r²SCAN the level lies outside the gap, so one of the two charges would give up its carrier to a band.", "In r²SCAN part of the carrier's orbital lies far from the defect's middle, so its values may depend on the cell's size.", "With no defect, this host traps electrons in HSE06, and this level is little deeper than that, if at all. "]}, "run_times": ["HSE06 relaxation and search for lower electronic states in our DFT code, 3 runs (145 atoms): 29 to 35 s each on one H100.", "HSE06 in our DFT code: both charges' relaxations, the points of both curves, and the searches for lower electronic states (145 atoms): 222 s on one H100.", "HSE06 relaxation of the perfect supercell, and band edges in the primitive cell, in our DFT code (144 atoms): 24 s on one H200.", "HSE06 electron–phonon couplings with the band edges in our DFT code (145 atoms): 118 s on one H100.", "DD-r²SCAN in our DFT code: both charges' relaxations, the points of both curves, and the searches for lower electronic states (145 atoms): 297 s on one H100.", "DD-r²SCAN relaxation of the perfect supercell, and band edges in the primitive cell, in our DFT code (144 atoms): 24 s on one H200.", "HISS in our DFT code: both charges' relaxations, the points of both curves, and the searches for lower electronic states (145 atoms): 316 s on one H100.", "HISS relaxation of the perfect supercell, and band edges in the primitive cell, in our DFT code (144 atoms): 34 s on one H200.", "r²SCAN in our DFT code: both charges' relaxations, the points of both curves, and the searches for lower electronic states (145 atoms): 1,014 s on 32 vCPUs (AMD EPYC 9755).", "r²SCAN relaxation of the perfect supercell, and band edges in the primitive cell, in our DFT code (144 atoms): 17 s on 32 vCPUs (AMD EPYC)."]}